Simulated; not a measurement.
{"formula": "WMo2Se2S4", "space_group": "P3m1", "property": "Seebeck coefficient against doping and temperature", "of": {"carriers": "electrons"}, "method": {"name": "Boltzmann equation at a constant relaxation time, on HSE06's bands with spin–orbit coupling, as our own script fitted them to its levels and r²SCAN's", "program": "The DFT code and BoltzTraP2 26.3.1", "known_error": "In our tests on 16 doped crystals with gaps under 1 eV in r²SCAN, it missed 66 measured coefficients by 20 μV/K in the median, and nine in ten by under 70. Our checks add no k-points between the lines that a note describes, so a value can occasionally be off by several times what they show, above all where many bands cross near an edge, as in a supercell."}, "notes": ["Each mass is that of one parabolic band with as many electrons and the same conductivity or Seebeck coefficient. Those are of the electrons alone, and count the undoped crystal's own among them.", "While one sign of carrier conducts, the coefficient depends on how the relaxation time changes with energy, and not on its length. The second set of values has scattering in proportion to the density of states, which in doped crystals missed measurements by more, nearly always falling short, and sometimes had the wrong sign.", "Doping only moves the Fermi level in the static crystal's bands, which is crude at 10²¹ per cm³. Phonon drag and polarons are left out, and whether the crystal can be so doped or so heated isn't calculated."], "caution": "Some of these results are doubtful; see the notes after them.", "structure": {"cell": {"a": 3.212, "c": 19.619}, "sites": [["W", "1a", 0, 0, 0], ["Mo", "1a", 0, 0, 0.3461], ["Mo", "1b", "1/3", "2/3", 0.6725], ["Se", "1a", 0, 0, 0.5864], ["Se", "1a", 0, 0, 0.7587], ["S", "1b", "1/3", "2/3", 0.0789], ["S", "1b", "1/3", "2/3", 0.2674], ["S", "1b", "1/3", "2/3", 0.4248], ["S", "1b", "1/3", "2/3", 0.921]], "relaxed_in": "r²SCAN+rVV10", "starting_structure": "a calculated one from the Alexandria database"}, "values": {"net_doping_per_cm3": [1e+18, 1e+19, 1e+20, 1e+21], "seebeck_coefficient_microvolt_per_K": {"300 K": [-485, -287, -99, -43], "600 K": [-548, -350, -156, -71], "900 K": [-573, -395, -202, -94]}, "seebeck_coefficient_with_scattering_by_density_of_states_microvolt_per_K": {"300 K": [-476, -278, -91, 29], "600 K": [-534, -336, -138, 29], "900 K": [-552, -366, -167, 13]}, "seebeck_coefficient_by_axis_microvolt_per_K": {"a": {"300 K": [-485, -287, -99, -40], "600 K": [-548, -350, -155, -68], "900 K": [-573, -394, -201, -91]}, "c": {"300 K": [null, null, null, null], "600 K": [null, null, null, null], "900 K": [null, null, null, null]}}, "conductivity_over_relaxation_time_1e18_per_ohm_m_s": {"300 K": [0.05, 0.5, 4.7, 31], "600 K": [0.046, 0.46, 4.4, 30], "900 K": [0.044, 0.42, 4.0, 28]}, "conductivity_over_relaxation_time_by_axis_1e18_per_ohm_m_s": {"a": {"300 K": [0.076, 0.75, 7.1, 45], "600 K": [0.07, 0.69, 6.6, 44], "900 K": [0.066, 0.63, 6.0, 41]}, "c": {"300 K": [null, null, null, null], "600 K": [null, null, null, null], "900 K": [null, null, null, null]}}, "undoped_seebeck_coefficient_microvolt_per_K": {"600 K": -278, "900 K": -194}, "undoped_seebeck_coefficient_with_scattering_by_density_of_states_microvolt_per_K": {"600 K": -474, "900 K": -373}, "undoped_seebeck_coefficient_by_axis_microvolt_per_K": {"a": {"600 K": -296, "900 K": -207}, "c": {"600 K": 1089, "900 K": 660}}, "undoped_conductivity_over_relaxation_time_1e18_per_ohm_m_s": {"600 K": 0.00019, "900 K": 0.0099}, "undoped_conductivity_over_relaxation_time_by_axis_1e18_per_ohm_m_s": {"a": {"600 K": 0.00029, "900 K": 0.015}, "c": {"600 K": 7.6e-06, "900 K": 0.00045}}, "undoped_carriers_of_each_sign_per_cm3": {"600 K": 2700000000000000.0, "900 K": 1.5e+17}, "fermi_level_above_the_conduction_band_bottom_eV": {"300 K": [-0.09, -0.03, 0.06, 0.41], "600 K": [-0.23, -0.1, 0.04, 0.39], "900 K": [-0.37, -0.2, 0.01, 0.35]}, "conductivity_mass_in_electron_masses": {"300 K": [0.56, 0.56, 0.6, 0.92], "600 K": [0.61, 0.61, 0.64, 0.94], "900 K": [0.67, 0.67, 0.7, 1.0]}, "seebeck_mass_in_electron_masses": {"300 K": [0.94, 0.92, 0.77, 1.5], "600 K": [0.76, 0.76, 0.69, 1.2], "900 K": [0.72, 0.72, 0.7, 1.1]}, "highest_power_factor_over_relaxation_time_1e10_W_per_m_K2_s": {"300 K": 5.7, "600 K": 15, "900 K": 25}, "doping_at_that_power_factor_per_cm3": {"300 K": 1e+21, "600 K": 1e+21, "900 K": 1e+21}, "seebeck_coefficient_at_that_power_factor_microvolt_per_K": {"300 K": -43, "600 K": -71, "900 K": -94}, "with_a_coefficient_of_at_least_100_microvolt_per_K": {"highest_power_factor_over_relaxation_time_1e10_W_per_m_K2_s": {"300 K": 5.7, "600 K": 11, "900 K": 20}, "doping_at_that_power_factor_per_cm3": {"300 K": 4e+19, "600 K": 8e+19, "900 K": 6e+20}, "seebeck_coefficient_at_that_power_factor_microvolt_per_K": {"300 K": -168, "600 K": -171, "900 K": -101}}, "gap_of_these_bands_eV": 1.08}, "ground_state": {"method": "r²SCAN+rVV10", "program": "dft", "energy_above_hull_meV_per_atom": 20, "magnetic_order": "none"}, "notes_on_the_results": {"notes": ["The bands are r²SCAN's, corrected by a fit to HSE06's own levels at 39 k-points. Near the edges the fit misses a point that is left out of it by about 8 meV, on average.", "The bands have a gap of 1.08 eV, against a gap of 0.79 eV in r²SCAN with spin–orbit coupling.", "The sums count the calculated bands' states within 1.2 eV of the band edges, with BoltzTraP2's limit on the Fermi function's argument (fd._FD_XMAX) set to 60. For the second set, our script finds the mean squared velocity at each energy in bins of 0.005 meV, on up to eight randomly shifted k-meshes.", "BoltzTraP2 interpolated the bands from 396 k-points that symmetry leaves distinct, and misses further points near the edges by about 1 meV. The crystal's lattice planes lie up to 19.6 Å apart, so each k-point near a band edge was put on a line of 16 across the zone, at right angles to those planes. As a check, the sums were repeated with lines of half as many, and with a Fourier series that is smoother from one line to the next, each time with other random shifts. That changes the given tables of Seebeck coefficients and conductivities by 4% or less, with a coefficient's size taken as at least 86 μV/K and at most 500. Any that it changes by over 5%, or doesn't give, is null, as is an axis's coefficient wherever its conductivity is. So is any mass or power factor that rests on one, or itself changes by over 10%, or whose best doping isn't settled. The values along an axis are null wherever it conducts under 2% as well as the best, since the fit's errors of a few meV can exceed the bands' own dispersion along it.", "The undoped crystal's own electrons and holes change the coefficient by 10 μV/K or more up to 10¹⁸ per cm³ at 900 K, and the second set's often at heavier doping and lower temperature too. Those values hang on the gap, and on giving electrons and holes the same relaxation time.", "The undoped values hang on the gap, and the coefficient above all on the assumption that electrons and holes have the same relaxation time. At 600 K they hold only for a perfect crystal, since a real one's defects can outnumber so few carriers. At 300 K so few carriers cross the gap that they aren't given.", "The values without an axis are for grains of all orientations side by side. It can conduct under 5% as well along c as it does at best, so the coefficient there is of little use, and a few carriers of the other sign can set it.", "The highest power factor is sought among the dopings of 10¹⁷ to 10²¹ per cm³ that give the coefficient the carriers' own sign, and leave the Fermi level within 0.5 eV of the gap. At 300, 600 and 900 K it is still rising at one of those limits. At 300, 600 and 900 K its coefficient is under 100 μV/K in size, so the carriers' own conduction of heat would leave a poor thermoelectric.", "The remaining notes are on the crystal's structure and ground state.", "At its size, the gap in r²SCAN+rVV10 is typically 20 to 40% too narrow, by our tests, and can be under half the real one."]}, "run_times": {"this_property": ["r²SCAN single point, 2 runs (9 atoms): 10 s (98 k-points) and 17 s (288 k-points) on 4 vCPUs (AMD EPYC).", "r²SCAN single point with band energies (9 atoms, 200 k-points, bands at 122 k-points): 13 s on 16 vCPUs (AMD EPYC).", "r²SCAN single point with band energies, 2 runs (9 atoms, 200 k-points): 15 s (bands at 9 k-points) and 26 s (bands at 50 k-points) on 4 vCPUs (AMD EPYC).", "r²SCAN+SOC single point with band energies, 5 runs (9 atoms, 144 k-points): from 8 s (bands at 20 k-points) to 24 s (bands at 55 k-points) on 16 vCPUs, summing to 85 s.", "Gaussian-process model of a hybrid's correction to the bands, 3 runs: 1 s each on 4 vCPUs (AMD EPYC), summing to 3 s.", "HSE06+SOC single point with band energies, 2 runs (9 atoms, 25 k-points, light settings): 2.4 min (bands at 15 k-points) and 5.8 min (bands at 19 k-points) on 16 vCPUs (Intel Xeon).", "r²SCAN+SOC single point with band energies, 3 runs (9 atoms, 144 k-points): from 66 s (bands at 105 k-points) to 73 s (bands at 104 k-points) on 16 vCPUs (Intel Xeon), summing to 3.5 min.", "BoltzTraP2, band interpolation and Boltzmann transport, 3 runs (9 atoms, 16 bands): from 27 s (204 irreducible k-points) to 67 s (396 irreducible k-points) on 4 vCPUs (Intel Xeon), summing to 2.6 min.", "Together these used 3.8 vCPU-hours."]}}